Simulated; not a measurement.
{"formula": "Sc2NiPdC", "space_group": "P4/mmm", "property": "Bader charges", "method": {"name": "r²SCAN, with Bader's analysis of the density", "program": "our DFT code", "known_error": "In our tests on over 100 crystals, our DFT code's and VASP's mean charges of an element differed by 0.01 e in the median, and by about 0.3 e at most, in perchlorates, where our DFT code's match a calculation with all the electrons."}, "notes": ["A Bader charge is not an oxidation state: in a salt it's usually smaller, and in an alloy it also counts how the atoms share the space.", "Our own script averages the atoms' charges, and gives any maximum of the density on a bond between two like atoms of a non-metal or metalloid to those atoms.", "Electrons between the atoms, as in an electride, count as an atom's unless the density has a maximum there."], "structure": {"cell": {"a": 4.561, "c": 3.596}, "sites": [["Sc", "2e", 0, 0.5, 0.5], ["Ni", "1a", 0, 0, 0], ["Pd", "1c", 0.5, 0.5, 0], ["C", "1b", 0, 0, 0.5]], "relaxed_in": "r²SCAN", "starting_structure": "a calculated one from the Alexandria database"}, "values": {"mean_charges_e": {"Sc": 1.66, "Ni": -0.12, "Pd": -1.52, "C": -1.68}, "mean_basin_volumes_Å3": {"Sc": 10.6, "Ni": 14.7, "Pd": 26.4, "C": 12.5}}, "ground_state": {"method": "r²SCAN", "program": "our DFT code", "energy_above_hull_meV_per_atom": 48, "magnetic_order": "none"}, "run_times": {"this_property": ["Our DFT code, r²SCAN single point with Bader charges (5 atoms, 1,134 k-points): 24 s on 4 vCPUs (Intel Xeon)."]}}